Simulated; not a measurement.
{"material": "amorphous SiO₂/largely crystalline HfO₂ with an oxide layer of 75% V and 25% La", "family": "dipole layers between amorphous silica and largely crystalline hafnia", "design": {"dopant": "La", "codopant": "V", "share": 75}, "added_cations_1e14_per_cm2": {"La": 1.81, "V": 5.44}, "method": "Learned potentials made this structure. NEP89 quenched the two films, and PET-MAD relaxed them, and then, with every mass set to 25 u, melted the middle of the stack at 5000 K, held it at 3200 K for 4.5 ps, cooled it to 1400 K in 9 ps and then to 100 K, and relaxed it. r²SCAN at 500 eV (PAW, Γ point, dipole correction) then relaxed it for up to 12 steps, towards 0.12 eV/Å. Atoms tagged 0 stayed where the potentials put them, and those tagged 2 moved as one body. The undoped stacks' and crystalline oxides' values were calculated beforehand in the DFT code, with the same PAW files. A threshold shift is the vacuum step of a blank, which is the same stack with a layer of HfO₂, less this stack's.", "check_against_measurements": "This method missed its check: for six elements, differences between mean shifts were 0.32 V off, where 0.25 was allowed and predicting no change gives 0.44. That supports a large change's direction, and not its size. The other quantities are unchecked. No measured shift was compared for V.", "limits": "There is no silicon channel, gate metal or fixed charge, and the layer was put at the interface by hand. The potentials have no explicit long-range electrostatics. PET-MAD's energies favour large dipoles more than r²SCAN's do, so it probably exaggerates differences between layers. The slab's free faces can set its gap. The melt's height is fixed by an assumed volume for each oxide, which the added thickness mostly repeats.", "note": "This is one small glass. Its step scatters from glass to glass by 0.6 to 1.2 V, depending on the layer, so only the mean of many is a prediction. A state's shares are as the DFT code divides it among the atoms, and another division would give other shares.", "zero_of_the_shifts": "The blank only adds HfO₂ to HfO₂, which should shift nothing, yet its vacuum step lies 0.26 ± 0.05 V from that of the stack with no layer, for an unknown cause. So the zero of these shifts is unsure by about that much, and those from the blank were mostly more negative than the measured ones.", "threshold_shift_of_all_cells_V": {"mean": -0.343, "standard_error": 0.073, "cells": 127, "mean_from_the_stack_with_no_layer": -0.077}, "r2SCAN": {"vacuum_step_hafnia_less_silica_eV": -1.528, "slab_gap_eV": 2.465, "highest_filled_state_shares": {"O": 0.95, "Si": 0.0, "Hf": 0.04, "V": 0.0, "La": 0.0}, "lowest_empty_state_shares": {"O": 0.25, "Si": 0.02, "Hf": 0.0, "V": 0.73, "La": 0.0}, "threshold_shift_V": -0.065, "largest_force_left_eV_per_angstrom": 0.39, "dopants": {"La": {"effective_coordination_number": 4.7, "oxygen_bond_angstrom": 2.39, "share_of_its_oxygens_on_Si": 0.36, "share_of_its_oxygens_on_Hf": 0.27}, "V": {"effective_coordination_number": 3.92, "oxygen_bond_angstrom": 1.714, "share_of_its_oxygens_on_Si": 0.29, "share_of_its_oxygens_on_Hf": 0.46}}, "Si_O_Si_bridges": 42, "oxygens_on_one_Si": 12, "O_O_bonds": 0}, "structure_from_the_learned_potentials": {"cell_angstrom": [10.5, 10.5, 30.0], "elements": "O O O Si O Si O Si O O O Si Si O Si O Si O O Si O O O Si Si O O O Si Si O Si O Si O Si O Si O Si O O Si O Si O O O O Si O O O O O O O O O O Si O Si O Si O O O O O Si O O O O O Hf O Hf Hf Hf Hf O O O O Hf O O Hf O O Hf O O Hf O O Hf O O O Hf O O O O Hf O Hf Hf O O O Hf O Hf O Hf O Hf O O Hf O O O O O O O O O O Hf Hf O Hf O Hf O O Hf O O O O O V La O O O O O O V O O O O O V V V O La O V O", "tags": "00010110010111000001011011011100011010101001101101001010110000110101000111112111221121212222221222112111212122122211121211122221211211212212211211111111111111111111111111", "positions_angstrom": [[5.747, 2.725, 7.804], [1.735, 3.892, 5.835], [0.318, 4.396, 7.982], [6.237, 3.076, 9.321], [6.294, 5.914, 7.664], [4.407, 3.491, 11.611], [1.6, 6.579, 12.118], [0.259, 4.372, 6.354], [9.318, 0.576, 5.574], [8.549, 6.102, 12.516], [5.131, 6.697, 5.568], [9.586, 9.735, 10.821], [0.472, 5.062, 9.465], [1.561, 4.373, 10.475], [8.843, 1.992, 6.234], [10.344, 5.91, 5.951], [7.461, 5.685, 8.766], [9.013, 8.357, 6.214], [1.593, 8.544, 7.938], [6.9, 8.112, 10.652], [6.5, 4.325, 5.613], [5.562, 8.843, 10.055], [7.298, 1.097, 12.953], [5.953, 2.95, 6.215], [1.45, 8.08, 9.465], [6.694, 7.967, 12.256], [3.918, 0.04, 8.8], [9.584, 5.078, 10.324], [9.205, 4.75, 11.901], [4.22, 8.942, 9.157], [9.634, 3.344, 5.744], [9.035, 6.769, 6.416], [1.346, 0.962, 8.606], [3.025, 1.364, 13.201], [5.723, 3.162, 12.481], [6.416, 5.857, 6.035], [0.399, 8.872, 10.388], [2.049, 9.017, 6.455], [6.797, 1.973, 10.386], [10.226, 0.905, 8.637], [7.068, 6.626, 10.024], [4.352, 7.884, 7.907], [3.193, 3.701, 6.563], [1.042, 6.557, 9.298], [7.394, 6.908, 13.336], [0.735, 9.336, 5.598], [2.96, 8.39, 10.108], [6.229, 5.862, 13.75], [9.304, 1.963, 7.803], [5.248, 6.145, 15.032], [8.743, 6.346, 7.988], [9.842, 10.011, 7.91], [1.377, 1.116, 13.153], [4.4, 3.028, 5.65], [8.218, 9.01, 10.37], [3.531, 5.275, 7.044], [4.905, 3.691, 10.06], [3.359, 2.256, 11.875], [7.236, 1.981, 5.899], [2.794, 10.474, 6.562], [9.833, 9.723, 6.31], [7.792, 6.409, 5.46], [7.067, 2.351, 12.001], [8.266, 3.455, 12.017], [3.943, 6.858, 6.671], [9.726, 0.723, 10.164], [7.516, 4.09, 9.083], [8.564, 4.961, 15.232], [2.828, 7.73, 5.857], [3.059, 2.506, 7.686], [2.815, 0.906, 7.915], [4.492, 4.703, 15.304], [1.179, 9.099, 14.055], [2.031, 4.668, 14.176], [0.119, 4.402, 12.622], [6.122, 6.453, 16.344], [0.528, 5.466, 24.109], [6.155, 5.246, 20.494], [9.381, 3.835, 19.168], [3.885, 8.769, 20.065], [2.279, 8.131, 23.005], [7.527, 5.467, 24.109], [0.447, 5.097, 18.712], [8.211, 4.736, 17.68], [7.529, 6.719, 22.526], [5.726, 8.035, 20.905], [9.278, 8.13, 23.008], [5.844, 2.456, 20.92], [7.526, 3.995, 22.722], [5.775, 2.879, 23.012], [0.527, 9.245, 22.722], [9.276, 4.319, 24.537], [7.529, 0.214, 24.115], [7.526, 1.468, 22.534], [10.314, 0.074, 19.221], [0.528, 0.214, 24.116], [5.782, 9.567, 24.537], [2.278, 4.317, 24.539], [0.895, 1.112, 20.503], [2.641, 0.175, 20.46], [7.53, 9.248, 22.718], [7.848, 7.382, 18.5], [7.422, 6.675, 20.421], [2.36, 3.905, 16.838], [5.772, 1.511, 24.488], [7.347, 2.474, 15.691], [2.276, 6.759, 24.477], [0.529, 6.572, 20.319], [5.777, 6.762, 24.479], [4.026, 5.467, 24.108], [8.087, 6.573, 16.494], [4.024, 3.994, 22.719], [9.276, 9.566, 24.54], [9.279, 1.509, 24.488], [2.071, 3.891, 18.853], [9.119, 5.401, 20.429], [8.952, 9.042, 19.025], [2.275, 1.507, 24.49], [10.14, 0.852, 17.258], [5.775, 4.321, 24.534], [4.201, 5.619, 20.56], [4.016, 6.981, 19.243], [4.008, 3.848, 19.527], [2.275, 2.876, 23.014], [0.527, 6.718, 22.524], [4.028, 6.719, 22.524], [2.28, 9.565, 24.535], [3.453, 1.676, 18.249], [9.28, 6.76, 24.481], [8.166, 2.258, 18.616], [2.218, 7.998, 20.931], [0.527, 1.467, 22.532], [0.589, 2.435, 18.855], [2.183, 2.693, 20.851], [9.276, 2.879, 23.013], [4.03, 1.859, 20.296], [4.024, 1.468, 22.532], [5.78, 8.131, 23.005], [2.131, 5.31, 20.47], [4.03, 0.214, 24.115], [4.032, 9.247, 22.721], [9.292, 2.522, 20.888], [7.534, 1.489, 20.331], [0.528, 3.994, 22.722], [7.759, 10.097, 20.125], [5.448, 0.298, 16.558], [8.585, 10.151, 17.281], [9.925, 2.8, 16.497], [4.442, 0.286, 17.89], [3.234, 8.291, 12.978], [1.019, 9.974, 16.869], [0.399, 7.945, 18.811], [3.254, 2.254, 14.576], [9.806, 0.456, 15.032], [9.278, 7.938, 20.853], [7.839, 7.747, 14.649], [0.835, 8.204, 17.063], [9.845, 7.609, 16.433], [2.046, 7.309, 16.576], [5.207, 0.255, 19.507], [3.782, 10.468, 13.244], [3.592, 9.345, 18.094], [8.434, 3.598, 16.24], [2.994, 3.87, 15.255], [1.767, 4.972, 12.19], [4.239, 7.309, 14.595], [7.288, 0.132, 14.999], [9.635, 9.912, 12.432], [0.251, 10.405, 13.711], [3.598, 4.809, 12.105]]}, "structure_after_r2SCAN": {"cell_angstrom": [10.5, 10.5, 30.0], "elements": "O O O Si O Si O Si O O O Si Si O Si O Si O O Si O O O Si Si O O O Si Si O Si O Si O Si O Si O Si O O Si O Si O O O O Si O O O O O O O O O O Si O Si O Si O O O O O Si O O O O O Hf O Hf Hf Hf Hf O O O O Hf O O Hf O O Hf O O Hf O O Hf O O O Hf O O O O Hf O Hf Hf O O O Hf O Hf O Hf O Hf O O Hf O O O O O O O O O O Hf Hf O Hf O Hf O O Hf O O O O O V La O O O O O O V O O O O O V V V O La O V O", "tags": "00010110010111000001011011011100011010101001101101001010110000110101000111112111221121212222221222112111212122122211121211122221211211212212211211111111111111111111111111", "positions_angstrom": [[5.747, 2.725, 7.804], [1.735, 3.892, 5.835], [0.318, 4.396, 7.982], [6.27, 3.059, 9.295], [6.294, 5.914, 7.664], [4.45, 3.303, 11.531], [1.651, 6.382, 12.148], [0.259, 4.372, 6.354], [9.318, 0.576, 5.574], [8.768, 6.053, 12.374], [5.131, 6.697, 5.568], [9.557, 9.685, 10.73], [0.545, 5.014, 9.454], [1.645, 4.278, 10.406], [8.843, 1.992, 6.234], [10.344, 5.91, 5.951], [7.461, 5.685, 8.766], [9.013, 8.357, 6.214], [1.593, 8.544, 7.938], [6.917, 8.114, 10.598], [6.5, 4.325, 5.613], [5.555, 8.813, 10.055], [7.415, 0.924, 12.747], [5.953, 2.95, 6.215], [1.468, 8.051, 9.456], [6.889, 7.971, 12.222], [3.918, 0.04, 8.8], [9.65, 4.948, 10.266], [9.277, 4.616, 11.825], [4.207, 8.938, 9.167], [9.634, 3.344, 5.744], [9.035, 6.769, 6.416], [1.346, 0.962, 8.606], [3.104, 1.091, 12.858], [5.731, 2.931, 12.434], [6.416, 5.857, 6.035], [0.373, 8.824, 10.339], [2.049, 9.017, 6.455], [6.834, 1.907, 10.286], [10.226, 0.905, 8.637], [7.066, 6.603, 10.032], [4.352, 7.884, 7.907], [3.193, 3.701, 6.563], [1.096, 6.517, 9.312], [7.575, 6.793, 13.164], [0.735, 9.336, 5.598], [2.958, 8.365, 10.098], [6.478, 5.654, 13.489], [9.304, 1.963, 7.803], [5.571, 5.872, 14.84], [8.743, 6.346, 7.988], [9.842, 10.011, 7.91], [1.441, 0.962, 12.848], [4.4, 3.028, 5.65], [8.194, 9.017, 10.198], [3.531, 5.275, 7.044], [4.968, 3.696, 10.04], [3.46, 1.999, 11.556], [7.236, 1.981, 5.899], [2.794, 10.474, 6.562], [9.833, 9.723, 6.31], [7.792, 6.409, 5.46], [7.111, 2.23, 11.902], [8.242, 3.404, 11.956], [3.943, 6.858, 6.671], [9.738, 0.703, 10.164], [7.516, 4.09, 9.083], [8.908, 4.645, 14.908], [2.828, 7.73, 5.857], [3.059, 2.506, 7.686], [2.815, 0.906, 7.915], [4.64, 4.531, 14.899], [1.161, 8.979, 13.862], [2.025, 4.391, 14.119], [0.165, 4.158, 12.528], [6.476, 5.886, 16.159], [1.076, 4.871, 23.69], [6.678, 4.633, 20.115], [9.92, 3.319, 18.729], [4.377, 8.182, 19.558], [2.827, 7.535, 22.585], [8.075, 4.872, 23.69], [0.992, 4.559, 18.348], [8.592, 4.262, 17.396], [8.077, 6.124, 22.106], [6.2, 7.39, 20.475], [9.825, 7.535, 22.588], [6.413, 1.79, 20.464], [8.074, 3.4, 22.302], [6.323, 2.284, 22.592], [1.075, 8.65, 22.302], [9.824, 3.724, 24.117], [8.077, -0.381, 23.696], [8.073, 0.873, 22.114], [10.648, -0.421, 18.954], [1.076, -0.382, 23.696], [6.33, 8.972, 24.117], [2.826, 3.722, 24.12], [1.422, 0.534, 20.098], [3.151, -0.42, 20.056], [8.078, 8.653, 22.299], [8.256, 6.858, 18.165], [7.946, 6.053, 20.033], [2.817, 3.463, 16.555], [6.32, 0.916, 24.068], [7.768, 2.09, 15.454], [2.824, 6.164, 24.058], [1.076, 6.047, 19.886], [6.325, 6.167, 24.06], [4.574, 4.871, 23.688], [8.411, 6.184, 16.196], [4.572, 3.398, 22.3], [9.823, 8.97, 24.12], [9.827, 0.914, 24.068], [2.604, 3.308, 18.554], [9.653, 4.855, 20.022], [9.395, 8.502, 18.615], [2.823, 0.912, 24.071], [10.303, 0.539, 17.029], [6.323, 3.726, 24.114], [4.742, 5.089, 20.137], [4.504, 6.394, 18.742], [4.556, 3.266, 19.169], [2.823, 2.281, 22.595], [1.075, 6.123, 22.105], [4.576, 6.124, 22.104], [2.828, 8.969, 24.115], [3.798, 1.165, 17.883], [9.828, 6.165, 24.062], [8.8, 1.614, 18.197], [2.759, 7.408, 20.499], [1.075, 0.871, 22.113], [1.09, 1.88, 18.49], [2.728, 2.101, 20.453], [9.823, 2.284, 22.594], [4.571, 1.26, 19.885], [4.572, 0.872, 22.113], [6.328, 7.535, 22.586], [2.675, 4.747, 20.108], [4.578, -0.381, 23.695], [4.58, 8.651, 22.301], [9.827, 2.012, 20.483], [8.132, 0.883, 19.957], [1.075, 3.398, 22.303], [8.136, 9.492, 19.725], [5.609, -0.191, 16.031], [8.878, 9.67, 16.975], [10.356, 2.558, 16.303], [4.683, -0.262, 17.415], [3.229, 7.956, 13.28], [1.236, 9.633, 16.569], [0.966, 7.427, 18.365], [3.437, 1.985, 14.207], [9.987, 0.352, 14.851], [9.82, 7.383, 20.428], [8.034, 7.52, 14.543], [1.206, 7.89, 16.617], [10.141, 7.326, 16.19], [2.312, 7.18, 15.648], [5.576, -0.384, 18.95], [3.751, 10.149, 12.897], [3.846, 8.782, 17.618], [8.839, 3.259, 15.91], [3.217, 3.579, 14.932], [1.797, 4.77, 12.15], [4.812, 7.248, 14.588], [7.544, -0.297, 14.637], [9.563, 9.766, 12.355], [0.315, 10.304, 13.472], [3.62, 4.549, 12.141]]}, "run_times": ["melt and quench of 2 cells with the learned potential PET-MAD, 64 runs (170 atoms): 3,049 to 9,246 s each on 4 vCPUs (AMD EPYC).", "r²SCAN relaxation, 128 runs (170 atoms): 120 to 1,245 s each on 16 vCPUs (AMD EPYC, Intel Xeon).", "HSE06 single point, 4 runs (170 atoms): 857 to 1,393 s each on 16 vCPUs (AMD EPYC, Intel Xeon)."]}